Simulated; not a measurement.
{"formula": "ZnAl2Te3Se", "space_group": "P1", "property": "band gap", "method": {"name": "HSE06, without phonons or spin–orbit coupling, but for the values that name the coupling", "program": "dft", "known_error": "In our tests on 150 semiconductors to which it gave 1 to 4 eV, HSE06 missed the measured gap by 0.3 eV on average, and was up to about 1 eV too narrow in ionic ones."}, "notes": ["The change that spin–orbit coupling makes to the gap is from HSE06 made self-consistent with it.", "In our tests on 16 gaps under 4 eV, HSE06 with the coupling was 0.2 eV narrower than measured on average, and it can be 1 eV narrower in an ionic crystal.", "Coordinates of k are in the reciprocal axes of the conventional cell."], "values": {"band_gap_eV": 2.45, "gap_type": "indirect", "valence_top_at": "Γ", "conduction_bottom_at": "zone-boundary point k = (0.5, 0.5, −0.5)", "least_direct_gap_eV": 2.54, "least_direct_gap_at": "Γ", "band_gap_with_spin_orbit_eV": 2.23, "least_direct_gap_with_spin_orbit_eV": 2.32}, "structure": {"cell": {"a": 5.896, "b": 5.9, "c": 7.099, "alpha": 114.45, "beta": 113.51, "gamma": 90.85}, "sites": [["Zn", "1a", 0, 0, 0], ["Al", "1a", 0.247, 0.719, 0.4838], ["Al", "1a", 0.4812, 0.4803, 0.0031], ["Te", "1a", 0.0933, 0.5858, 0.7297], ["Te", "1a", 0.6203, 0.1213, 0.7288], ["Te", "1a", 0.8624, 0.8787, 0.2656], ["Se", "1a", 0.3747, 0.3641, 0.2517]], "relaxed_in": "r²SCAN+rVV10", "starting_structure": "a calculated one from the Open Quantum Materials Database"}, "ground_state": {"method": "r²SCAN+rVV10", "program": "dft", "energy_above_hull_meV_per_atom": 13, "band_gap_eV": 2.05, "band_gap_with_spin_orbit_eV": 1.86, "magnetic_order": "none"}, "run_times": {"this_property": ["HSE06 single point with band energies, 2 runs (7 atoms): 19 s (3×3×3 k-mesh, bands at 2 k-points) and 30 s (4×4×4 k-mesh, bands at 1 k-point) on 16 vCPUs (AMD EPYC).", "HSE06+SOC single point with band energies (7 atoms, 3×3×3 k-mesh, bands at 2 k-points): 1.8 min on 16 vCPUs (AMD EPYC).", "Together these used 42 vCPU-minutes."]}}